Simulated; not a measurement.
{"formula": "Gd3Sc5O12", "space_group": "Ia-3d", "property": "barrier to an ion's migration", "of": {"ion": "Gd", "charge": 3, "mechanism": "vacancy", "path": "the easiest"}, "method": {"name": "HSE06 in a supercell, on paths from nudged elastic bands in the learned potential PET-OMat", "program": "The DFT code, with UPET 0.3.1 and ASE 3.30 for the paths", "known_error": "In our tests on 21 barriers of charged defects in insulators, nearly all of them vacancies, HSE06 missed the measured one by 0.16 eV on average and was too low in 17, where r²SCAN missed by 0.13 eV; none of those had a charge of over 2, for which supercells err more; none of those tests was on a magnet."}, "notes": ["The barrier is the least energy, above the lowest form of one isolated vacancy, at which the hops that were found join into an endless path. The energy to make the vacancy, its binding to other defects, and zero-point motion are left out.", "The potential's own figures and the size corrections come from structures that the learned potential PET-OMat relaxed and DFT didn't. The potential was trained on PBE, and has no notion of charge.", "Each energy has its own size correction, for the strain between the defect and its periodic copies, which the potential finds in a cell of 320 atoms. By a sum over point charges, the charge's interaction with its copies makes the barrier too high by about 1.7 eV divided by the static permittivity, which wasn't calculated.", "HSE06 samples the supercell's whole zone with one special k-point.", "The search follows a limited number of forms and hops, and can miss a lower path.", "Fixed settings of the search for hops, unless a run says otherwise: BFGS relaxes the defect's forms to 0.015 eV/Å or for 150 steps, whichever comes first. Each hop is first relaxed halfway along, in up to 5 of the roomiest ways past the atoms in between. Only hops that may bear on a barrier, and a few more, get a band, by one of those ways. Another way gets one only if its middle lies below that band's top, so a lower way can be missed. A band starts with 5 to 9 images between its ends, and has springs of 1 eV/Å² and the improved tangent. FIRE moves it to 0.3 eV/Å or for 25 steps, and then, with its top image climbing and looser limits for the others, to 0.04 eV/Å or for 80 steps. A band that passes a resting place is split there. A top image that hasn't settled is then moved on its own, by BFGS. A hop is given up if its ends relax to other places, if over 0.12 eV/Å is left on its top image, or if an atom jumps over 2.2 Å between images. In a larger cell BFGS relaxes each form and saddle to 0.01 eV/Å or for 110 steps, with a saddle kept from moving along its unstable mode, or along its band if none is found. It counts as lost there if its fastest atom's distance to one of its 4 nearest neighbours changes by over 0.3 Å. Any band still running 120 minutes into the search is stopped, and so is any relaxation at 180 minutes.", "Fixed settings of the denser bands in PET-OMat: up to 12 hops that still have no saddle, and may decide the easiest path or the barrier that was asked for, get such bands from two starts, and keep the lower. Those have 7 to 35 images between their ends, whatever number the run has set, and springs of 5 eV/Å². FIRE moves them whole for up to 250 steps, and only then do their top images climb, by BFGS. They are given up 220 minutes into the search, and in this potential the search's other two limits on time are 180 minutes longer than usual.", "Fixed settings of DFT's correction of a hop: it takes up to 10 quasi-Newton steps, which start from the potential's force constants and move no atom over 0.2 Å. They end once the next is predicted to change the energy by under 0.02 eV, or 0.06 after the last that is allowed, and that change is added. A saddle whose first forces reach 0.15 eV/Å (rms) is also tested by a step off it, if any step is left. HSE06 takes its own such steps after the semilocal functional's, from that one's geometry and force constants wherever it has settled the cell.", "The remaining notes are on the crystal's structure and ground state.", "The gap in r²SCAN is typically 20 to 30% too narrow, by our tests.", "r²SCAN can choose the wrong magnetic order, or give one to a crystal that really has none."], "caution": "Some of these results are doubtful; see the notes after them.", "values": {"barrier_eV": 2.63, "path_crosses_the_crystal": "in all three directions", "hops_calculated_in_DFT": [{"between": "two Gd sites", "length_Å": 3.94, "direction": "along ⟨211⟩", "saddle_above_the_lowest_form_eV": 2.63}], "neighbours_of_the_moving_ion": {"at_the_limiting_saddle": "4 O at 2.14 to 2.28 Å, 2 more O at 2.73 to 2.79 Å and 3 Sc at 3.08 to 3.43 Å", "nearest_other_atom_there": "Gd at 3.21 Å", "nearest_O_there_had_they_not_moved": "1.80 to 2.14 Å", "nearest_O_when_it_is_on_its_lattice_site": "8 at 2.43 to 2.50 Å"}, "size_correction_in_the_barrier_eV": 0.19, "by_the_learned_potential_alone": {"barrier_eV": 2.13, "energies_along_the_limiting_hop_without_size_correction_eV": [0.0, 0.14, 1.03, 1.93, 1.67, 1.94, 0.91, 0.05, 0.0], "limiting_hop_bows_by_Å": 0.6}}, "structure": {"cell": {"a": 12.865}, "sites": [["Gd", "24c", 0.125, 0, 0.25], ["Sc", "16a", 0, 0, 0], ["Sc", "24d", 0.375, 0, 0.25], ["O", "96h", 0.0248, 0.059, 0.6516]], "relaxed_in": "r²SCAN", "starting_structure": "a calculated one from the Alexandria database"}, "ground_state": {"method": "r²SCAN", "program": "dft", "energy_above_hull_meV_per_atom": 91, "magnetic_order": "antiferromagnetic", "kind_of_order_is_decided_in_this_method": false}, "notes_on_the_results": {"notes": ["The supercell has 80 atoms and repeats every 11.1 Å, with the crystal's lattice held. The vacancy is made by removing Gd³⁺, against a uniform background charge, so no polaron goes with it. A real vacancy may take a lower charge than that. The lattice is r²SCAN's, and HSE06's own could give another barrier. The potential has no notion of charge, so its own energies may be those of another charge.", "In the potential, and before any correction for the cell's size, the limiting hop has a resting place on the way, 0.27 eV below the saddle.", "For comparison, r²SCAN by the DFT code puts the limiting saddle 2.71 eV above the same form of the vacancy, with the same correction for the cell's size, where HSE06 has 2.63.", "The supercell's net moment is 7.0 μB with the vacancy at rest, and 7.0 at the saddle, where the moving Gd has 6.8. Each was started from one pattern of spins, and other states of the spins or orbitals, which weren't searched, could shift the barrier. Hops that differ only in the spins of their two sites count as one, so another of them may be lower.", "On the vacancy as r²SCAN had relaxed it, HSE06 found forces of 0.09 eV/Å (rms), and took 2 steps, which moved atoms by up to 0.03 Å. On the saddle as r²SCAN had relaxed it, HSE06 found forces of 0.11 eV/Å (rms), and took 1 step, which moved atoms by up to 0.06 Å.", "For such a defect a potential can be much farther from DFT than for a simple ion in a salt. To the potential this lattice is squeezed, with a mean pressure of 3.0 GPa, which can shift its own values. PET-OMat takes no spins as input, and learned mostly from parallel ones.", "In the supercell the potential has 1.94 eV for the saddle that limits its own easiest path, and on the same structures, with no atom moved, a second potential, MACE-MPA-0, has 2.79 eV.", "The remaining notes are on the crystal's structure and ground state.", "The magnetic order is undecided, since the lowest states are too close to rank with confidence.", "The gap depends on the order: in r²SCAN and on the same k-points, another state, with a net moment of 7.0 μB per formula unit, has a gap that is 0.07 eV narrower."]}, "run_times": {"this_property": ["PBEsol+U single point (80 atoms, 2×2×2 k-mesh, spin-polarised): 17 s on 16 vCPUs (AMD EPYC).", "HSE06 single point, 7 runs (1 k-point, spin-polarised): from 34 s (80 atoms) to 4.8 min (79 atoms, charged cell) on 16 vCPUs, summing to 16 min.", "r²SCAN single point, 9 runs (1 k-point, spin-polarised): from 14 s (80 atoms) to 1.7 min (79 atoms, charged cell) on 4 vCPUs, summing to 7.7 min.", "The learned potential PET-OMat, relaxations and nudged elastic bands for a vacancy's hops, then single points of the smaller cell in MACE-MPA-0 (79 atoms, at least 1 path, minima and saddles relaxed again with 319 atoms): 5.8 min on 16 vCPUs (Intel Xeon).", "The learned potential PET-OMat, finite-difference Hessian to precondition DFT's steps, 2 runs (79 atoms): 76 to 77 s each on 4 vCPUs (AMD EPYC).", "Together these used 6.5 vCPU-hours."]}}